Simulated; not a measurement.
{"step": "TiBr4* + AlH2* → AlH2Br* + TiBr3*", "face": "Al₃Ti(110)", "about": "Part of a network of reactions for the thermal atomic layer deposition of Al3Ti on itself. The slab was cut from the crystal at rev-vdW-DF2's lattice (a = 3.833, c = 8.610 Å), and is 8.1 Å thick, with its lowest 57% of atoms held and Al outermost. In rev-vdW-DF2 it had the lowest surface energy of 23 endings of 9 low-index faces that aren't polar, each in its smallest cell, at chemical potentials midway between those of the film's equilibria with its two neighbouring solids. In rev-vdW-DF2's tests of this slab with Cl, CO and an adatom, a finer k-mesh than the energies' moved an energy of adsorption by up to 0.03 eV (1.9%), a wider cell (where the site was the same) by 0.007 eV (0.5%), and more held layers by 0.07 eV (4.5%), where the percentages are of those energies' mean size.", "method": "Plane-wave PAW DFT in our DFT code. rev-vdW-DF2 made the structures and vibrations, from starts that learned potentials proposed, and r²SCAN+rVV10, optB88-vdW and RPBE are single points on those structures. optB88-vdW is close kin to rev-vdW-DF2, so their agreement shows little, and RPBE has no dispersion, so it binds large fragments too weakly. A star marks what is adsorbed. Each fragment is alone in its cell on a clean face, where a film that grows is crowded and rough. Energies are electronic, with no zero-point energy unless they say so. The slab is Al66Ti18, with its lowest 48 atoms held, in a cell of 1.40 nm² by 25 Å, with a dipole correction. Its k-mesh is 2×2 shifted for structures and 3×3 shifted for energies, which are extrapolated from a Gaussian smearing of 0.2 eV. Each energy had a search for lower electronic states. rev-vdW-DF2's also tested for a magnet, and the other methods have spin only where it found one. Wavenumbers are with the slab held still, so by the reduced mass the stretch of a bond to one of its atoms is too low, by up to about half where that atom is much the lighter. Reactants and products are each at their lowest found, and apart, from runs that aren't among those timed here. For a metal complex that any cycle doses, a whole silane, H2, O2, O3 and N2O, that is only among the forms in which it lands from the gas. Atoms count as bonded within 1.22 times the sum of their covalent radii plus 0.1 Å, and hollows of different stacking aren't told apart.", "search": "The learned potential PET-MAD began 18 scans and 40 guesses with the bonds half made, and refined the lowest, which it also tried at 24 other places. Another learned potential climbed from 32 copies of the lowest tops. DFT tried 2 of the lowest paths, and a lower one may exist. Moves between sites and conformers are taken to be faster than the step. One calculator jumped between all these structures, which is the likely cause of any warning on its trajectory's energy.", "known_errors": ["Against 15 barriers of small molecules on Ru, Rh, Ir and NiAl, derived from measurements (three are those of functionals that match molecular beams, one of them RPBE), the mean absolute error was 0.41 eV (46% of the mean size) in rev-vdW-DF2, 0.50 (55%) in r²SCAN+rVV10, 0.35 (39%) in optB88-vdW and 0.16 (18%) in RPBE. On average rev-vdW-DF2 put the 7 from the gas 0.56 eV (77%) too low, the 5 splittings on the surface 0.29 eV (31%) too low and the 3 recombinations 0.28 eV (22%) too high. In rev-vdW-DF2, 29 differences between them of over 0.2 eV (0.87 on average) were 58% off, and 86% had the right sign. So rev-vdW-DF2 missed our pass mark (0.2 eV and 25%, with differences under 50% off and 85% right in sign). RPBE met it. Trends between faces are barely tested. No measured case had a halogen, a precursor or a large ligand, or was on Mo or a silicide.", "In all 26 whole reactions that were checked against tabulated enthalpies (of metal halides, carbonyls and RuO₄), all four methods put the way from the gaseous precursor to the film too far uphill, by a mean 1.6 to 1.9 eV a molecule (47% to 57% of the mean size). Their spread doesn't show this error, and how it's shared among the steps is unknown.", "A random 162 steps were searched again on PET-MAD alone, about three times as hard and from another seed. In rev-vdW-DF2 its top was over 0.1 eV lower (about 14% of a typical barrier) in 24, and that much higher in 11. Only 10 of the lower ones were converged saddles that lead to the products, and those were at most 0.5 eV lower.", "As a test of the program alone, VASP made r²SCAN+rVV10 single points on the same structures for 1099 steps of smaller fragments without spin. Its barriers differed from our DFT code's by a mean 0.004 eV (0.6% of their mean size), and by at most 0.03."], "outcome": "The top is a saddle that was converged on DFT's forces, with a negative curvature along its mode. DFT relaxations from its two sides gave the structures before and after it. Those could stop at 0.05 eV/Å, so either may be a shelf and no true minimum.", "top_above_the_reactants_eV": {"rev-vdW-DF2": 0.22, "r²SCAN+rVV10": 0.18, "optB88-vdW": 0.22, "RPBE": 0.21, "range": "0.04 eV, 19% of their mean size (0.04 eV without RPBE)"}, "reaction_energy_eV": {"rev-vdW-DF2": -0.06, "r²SCAN+rVV10": -0.17, "optB88-vdW": -0.07, "RPBE": -0.26, "range": "0.20 eV, 143% of their mean size (0.11 eV without RPBE)", "signs": "agree"}, "rates": {"about": "By transition-state theory, at kT/h over the highest in free energy of the top and the two sides, with no tunnelling, diffusion or count of equivalent paths. Where two fragments meet, a constant is per site, and is to be multiplied by both coverages. The adsorbate's atoms vibrate harmonically on a rigid slab, with imaginary modes and those under 50 cm⁻¹ raised to that, which understates the entropy of what is loosely bound.", "°C": [200, 300, 400], "forward": {"rev-vdW-DF2_zero_point_change_to_the_top_eV": -0.01, "rev-vdW-DF2_prefactor_over_the_top_at_300_°C_per_s": "5.2e+12", "log10_rate_constant_per_s": {"rev-vdW-DF2": [10.4, 10.8, 11.1], "r²SCAN+rVV10": [10.8, 11.2, 11.4], "optB88-vdW": [10.5, 10.9, 11.1], "RPBE": [10.5, 10.9, 11.2], "range": [0.4, 0.4, 0.3], "range_without_RPBE": [0.4, 0.4, 0.3]}}, "backward": {"rev-vdW-DF2_zero_point_change_to_the_top_eV": -0.03, "rev-vdW-DF2_prefactor_over_the_top_at_300_°C_per_s": "2.3e+12", "log10_rate_constant_per_s": {"rev-vdW-DF2": [9.7, 10.2, 10.5], "r²SCAN+rVV10": [8.9, 9.5, 10.0], "optB88-vdW": [9.6, 10.1, 10.5], "RPBE": [7.6, 8.5, 9.1], "range": [2.1, 1.7, 1.4], "range_without_RPBE": [0.8, 0.7, 0.5]}}}, "in_rev-vdW-DF2": {"apart": {"TiBr4*": "Ti to 4 Al and 1 Ti; Br to 1 Al (×4)", "AlH2*": "Al to 3 Al and 1 Ti; H to 1 Al", "AlH2Br*": "Al to 4 Al and 1 Ti; H to 1 Al (×2)", "TiBr3*": "Ti to 4 Al and 1 Ti; Br to 1 Al (×3)"}, "along_the_path": {"before": {"eV_against_the_top_on_the_structures_mesh": -0.22, "parting_Ti1–Br3_Å": 2.6, "forming_Br3–Al6_Å": 3.33, "bonded": "Ti to 4 Al and 1 Ti; Br to 1 Al (×4); Al to 4 Al and 1 Ti; H to 1 Al"}, "top": {"eV_against_the_top_on_the_structures_mesh": 0.0, "parting_Ti1–Br3_Å": 3.54, "forming_Br3–Al6_Å": 2.48, "bonded": "Ti to 4 Al and 1 Ti; Br to 1 Al (×4); Al to 4 Al and 1 Ti; H to 1 Al"}, "after": {"eV_against_the_top_on_the_structures_mesh": -0.28, "parting_Ti1–Br3_Å": 4.78, "forming_Br3–Al6_Å": 2.32, "bonded": "Ti to 4 Al and 1 Ti; Br to 1 Al (×3); Al to 4 Al and 1 Ti; H to 1 Al (×2)"}}, "at_the_top": {"bonds_to_the_slab_Å": {"Ti1–Ti(s)": [2.71], "Ti1–Al(s)": [2.88, 2.96, 2.97, 3.09], "Br2–Al(s)": [2.55], "Br3–Al(s)": [2.71], "Br4–Al(s)": [2.71], "Br5–Al(s)": [2.52], "Al6–Al(s)": [2.67, 2.79, 3.02, 3.12], "Al6–Ti(s)": [2.73], "H7–Al(s)": [1.75]}, "own_bonds_Å": {"Ti1–Br2": 2.57, "Ti1–Br4": 2.48, "Ti1–Br5": 2.6, "Br3–Al6": 2.48, "Al6–H7": 1.81, "Al6–H8": 1.62}, "bader_charge_e": -1.91, "bader_charges_e": {"Ti1": 1.13, "Br2": -0.69, "Br3": -0.78, "Br4": -0.64, "Br5": -0.69, "Al6": 1.32, "H7": -0.84, "H8": -0.7}, "work_function_eV": {"clean": 4.3, "with_it": 4.73}, "d_band_centre_of_the_bonded_atoms_when_clean_eV": 1.23, "moment_of_the_cell_μB": 0.45, "largest_move_of_a_slab_atom_Å": 0.14, "wavenumbers_cm-1": "35i 28 37 51 61 77 86 88 103 113 114 124 175 189 204 211 276 283 393 451 592 1072 1283 1726", "structure_Å": "Ti1 0.00 0.00 1.50; Br2 1.56 1.76 2.53; Br3 -1.86 2.76 2.71; Br4 -1.99 -1.08 2.52; Br5 1.55 -1.80 2.55; Al6 -2.85 4.63 1.40; H7 -1.62 5.90 1.76; H8 -4.03 5.24 2.33; Ti(s) -0.13 0.07 -1.20; Al(s) -1.53 -2.08 0.05; Al(s) 1.24 2.26 0.06; Al(s) 1.25 -2.16 0.07; Al(s) -1.53 2.27 0.06; Ti(s) -2.88 4.36 -1.32; Al(s) -4.24 2.25 -0.06; Al(s) -1.46 6.52 0.14; Al(s) -4.27 6.54 -0.04"}}, "doubts": ["Some of these results are doubtful; see the notes after them."], "notes_on_the_results": {"doubts": ["TiBr4* has a moment in r²SCAN+rVV10 that differs from rev-vdW-DF2's by over 2 μB, so that energy may include the slab's own magnetism.", "TiBr4* had the program's warning on its electronic state: unconfirmed state.", "TiBr3* has a moment in r²SCAN+rVV10 that differs from rev-vdW-DF2's by over 2 μB, so that energy may include the slab's own magnetism.", "TiBr3* had the program's warning on its electronic state: unconfirmed state.", "The top has a moment in r²SCAN+rVV10 that differs from rev-vdW-DF2's by over 2 μB, so that energy may include the slab's own magnetism."]}, "run_times": ["a search for a fragment's poses with the learned potential PET-MAD (89 atoms): 945 s on 16 vCPUs (Intel Xeon).", "a search for a step's saddles with the learned potential PET-MAD (92 atoms): 1,901 s on 16 vCPUs (Intel Xeon).", "rev-vdW-DF2 search for a saddle and its ends in our DFT code, with the learned potential PET-MAD choosing the steps (92 atoms): 964 s on 16 vCPUs (AMD EPYC).", "rev-vdW-DF2 relaxation of a slab in our DFT code (84 atoms): 22 s on 16 vCPUs (AMD EPYC).", "rev-vdW-DF2 single point on a slab in our DFT code, with a search for lower electronic states, 3 runs (84 to 92 atoms): 16 to 263 s each on 16 vCPUs (AMD EPYC).", "r²SCAN+rVV10 single point on a slab in our DFT code, with a search for lower electronic states, 2 runs (84 to 92 atoms): 87 to 1,857 s each on 16 vCPUs (AMD EPYC, Intel Xeon).", "optB88-vdW single point on a slab in our DFT code, with a search for lower electronic states, 2 runs (84 to 92 atoms): 23 to 164 s each on 16 vCPUs (AMD EPYC).", "RPBE single point on a slab in our DFT code, with a search for lower electronic states, 2 runs (84 to 92 atoms): 21 to 111 s each on 16 vCPUs (AMD EPYC).", "searches for saddles and their ends with a learned potential, and not DFT (92 atoms): 8 s on one shared H100.", "rev-vdW-DF2 force constants of an adsorbate by finite differences in our DFT code, 2 runs (92 atoms): 452 to 845 s each on 16 vCPUs (AMD EPYC, Intel Xeon)."]}